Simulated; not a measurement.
{"formula": "Ba2PdSb2", "space_group": "C2/m", "property": "Mössbauer parameters", "of": {"nucleus": "121Sb"}, "method": {"name": "r²SCAN+rVV10", "program": "dft", "known_error": "In our tests its isomer shifts missed 16 measured ones by 0.5 mm/s on average, and its quadrupole couplings missed 83 measured ones of various elements, three of them Sb's, by 10% in the median."}, "notes": ["The parameters are for atoms at rest. Velocities are for the γ ray of 37.13 keV. The coupling is eQVzz, for the ground level's tabulated quadrupole moment Q of −543 mb (Stone, IAEA, INDC(NDS)-0833, 2021). A site's number counts its element's sites in the structure's order.", "The isomer shift is against InSb, from the density at the nucleus by a straight line that is fitted to the measured shifts of 16 sites. In our tests that line put InSb itself at +0.47 mm/s, and not at zero. How well it ranks similar crystals hasn't been tested.", "Spin–orbit coupling is left out, which can move the gradients at and beside Sb. In our tests it moved some heavy elements' by next to nothing, and Bi's in Bi₂Se₃ by over half."], "structure": {"cell": {"a": 12.696, "b": 4.523, "c": 12.416, "beta": 110.1}, "sites": [["Ba", "4i", 0.0806, 0, 0.3983], ["Ba", "4i", 0.3062, 0, 0.8627], ["Pd", "4i", 0.4247, 0, 0.187], ["Sb", "4i", 0.0439, 0, 0.9066], ["Sb", "4i", 0.3427, 0, 0.3557]], "relaxed_in": "r²SCAN+rVV10", "starting_structure": "a calculated one from the Alexandria database"}, "values": {"sites": {"Sb1": {"isomer_shift_mm_per_s": 0.67, "quadrupole_coupling_mm_per_s": -12.17, "Vzz_1e21_V_per_m2": 27.8, "asymmetry": 0.62, "Vzz_axis": "towards a neighbouring Sb"}, "Sb2": {"isomer_shift_mm_per_s": 0.85, "quadrupole_coupling_mm_per_s": -5.11, "Vzz_1e21_V_per_m2": 11.7, "asymmetry": 0.62, "Vzz_axis": "along b"}}, "mean_isomer_shift_mm_per_s": 0.76}, "ground_state": {"method": "r²SCAN+rVV10", "program": "dft", "energy_above_hull_meV_per_atom": 41, "magnetic_order": "none"}, "notes_on_the_results": {"notes": ["By Löwdin's projections, Sb1's valence shell holds 1.54 s and 3.58 p electrons, of which the p orbital along the axis of Vzz holds 0.98 electrons, and the two across it 1.30 each on average; Sb2's valence shell holds 1.54 s and 3.83 p electrons, of which the p orbital along the axis of Vzz holds 1.21 electrons, and the two across it 1.31 each on average. These counts move charge from anions to cations, so they compare only between sites with like neighbours, and to about 0.03 electron. In our tests such counts followed large changes of a gradient, but not always those of about 10%. In a few test crystals an s electron was worth about −19 mm/s of shift, and a p electron +1."]}, "run_times": {"this_property": ["r²SCAN+rVV10 single point with electric field gradients, 2 runs (10 atoms): 29 s (675 k-points) and 40 s (1,152 k-points) on 16 vCPUs (AMD EPYC).", "r²SCAN+rVV10 single point (10 atoms, 288 k-points): 22 s on 16 vCPUs (AMD EPYC).", "Together these used 24 vCPU-minutes."]}}